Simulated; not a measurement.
{"formula": "DyScSb", "space_group": "P4/nmm", "property": "phonon-limited electrical resistivity", "method": {"name": "An attempt at harmonic phonons and their coupling to the electrons by linear response in r²SCAN, without spin–orbit coupling, and then at the Boltzmann equation, whose result our own script scales to the converged plasma energy", "program": "our DFT code", "known_error": "In our tests it gave 0.35 to 1.6 times the measured resistivities of 37 compounds, and typically 0.85 times, but no crystal in those tests has 4f moments."}, "notes": ["Spin fluctuations are left out, and if they are strong here they would add to the resistivity. The 4f moments of Dy, which would scatter the carriers too, are left out.", "The second relaxation and the linear response have no dispersion forces.", "The remaining notes are on the crystal's structure and ground state.", "Dy is calculated as trivalent, with its 4f electrons held in the core, so their moment and levels are left out. Its PAW file is pslibrary's, regenerated with an added f projector that was set by agreement with VASP.", "The ground state's values with spin–orbit coupling are our DFT code's without it, plus the changes that VASP finds in r²SCAN, since our DFT code can't add it with our PAW files that hold 4f electrons in the core."], "caution": "Some of these results are doubtful; see the notes after them.", "values": {"resistivity_300K_microohm_cm": null}, "structure": {"origin_choice": 2, "cell": {"a": 4.31, "c": 8.141}, "sites": [["Dy", "2c", 0.25, 0.25, 0.3498], ["Sc", "2a", 0.75, 0.25, 0], ["Sb", "2c", 0.25, 0.25, 0.7342]], "relaxed_in": "r²SCAN+rVV10", "starting_structure": "a calculated one from the Materials Project"}, "ground_state": {"method": "r²SCAN+rVV10", "program": "our DFT code", "energy_above_hull_meV_per_atom": 0, "magnetic_order_without_4f_moments": "ferromagnetic", "kind_of_order_is_decided_in_this_method": false}, "notes_on_the_results": {"notes": ["No value is given. The ground state has moments, which a run in PBEsol didn't keep, and this calculation is of the crystal without them.", "The run's numbers follow all the same. They may be far off.", "Our DFT code relaxed the crystal again in r²SCAN, where its volume is 0.9% larger. Linear response gave its harmonic phonons and their coupling to the electrons, on a mesh that stands for a supercell 12 Å wide. The electrons' smearing of 0.4 eV, with which the phonons were calculated, can hide a weak charge-density wave. For the sums over the Fermi surface, the phonons and their coupling were interpolated onto a much denser mesh.", "By the Boltzmann equation, phonons give a perfect crystal 46.7 μΩ cm at 300 K, as the inverse of its mean conductivity. It is 34.2 in the plane of a and b, and 171 along c.", "Carriers, in r²SCAN: a plasma energy of 2.80 eV, 0.86 states per eV per atom at the Fermi level, and a root mean square speed of 0.30 × 10⁶ m/s. The plasma energy is a root mean square over directions. It is 3.29 in the plane of a and b, and 1.40 along c. The density of states is averaged over much less than 0.1 eV, and a mean over that range differs from it.", "Scattering: λ = 0.28, and λ_tr = 0.36 with each collision counted by how much it turns the current. Half of λ_tr comes from phonons under 15.6 meV. The lifetime, by Drude's formula, is 13.4 fs.", "In μΩ cm, the resistivity is 1207 λ_tr over the square of the plasma energy in eV, times 0.96 for how fully 300 K excites the phonons, and times 0.87 for the rest: the current favours the states that scatter least, and the bands change within kT of the Fermi level. With only the temperature and the phonons' excitation changed, as in Ziman's formula, it rises by 0.359% per K at 300 K, and falls to 7.71 μΩ cm at 77 K, where that formula errs high. Half of the resistivity at 77 K comes from phonons under 12.0 meV.", "The mean free path, weighted by the current, is 4.81 nm. A square wire 8 nm wide along a, the best of three directions at right angles, would have 50.3 μΩ cm, if its walls scatter every electron diffusely. Wires in other directions may differ: in our two tests on cubic metals, they gave up to 7% more in NiAl, and about twice as much in ReO₃.", "By Drude's formula, the resistivity is scaled from the plasma energy on the Fermi surface's mesh to the converged one. The mean free path isn't scaled, and its change with the mesh isn't given. With an eighth of the points on the mesh for the Fermi surface, the resistivity comes out within 1%, and the wire's differs by under 1%. The density of states on the mesh for the Fermi surface is 5% above the converged one, so λ is probably about as much too high. The figure that is given for the states at the Fermi level is the converged one, and not the mesh's. The phonons' own mesh wasn't refined. At q = (0, 0, 0.5), q = (0.5, 0, 0.5) and q = (0.5, 0.5, 0.5) in the reciprocal axes of the cell that is given, where a distortion would double the primitive cell, the phonons are merely interpolated, so an instability there could be missed.", "The remaining notes are on the crystal's structure and ground state.", "Learned potentials relaxed some other structures of this formula and put them higher, and DFT didn't calculate them, so one may still be lower.", "The magnetic order is undecided, since the lowest states are too close to rank with confidence. DFT often gives a metal weak moments, outside its 4f shells, that the real one lacks, so this one's may not be real. In the real crystal, ordered 4f spins can induce such weak moments, and set their order."]}, "run_times": {"this_property": ["Our DFT code, r²SCAN single point, 2 runs (6 atoms): 8 s (64 k-points) and 14 s (576 k-points) on 4 vCPUs.", "Our DFT code, r²SCAN relaxation (6 atoms, 294 k-points, 4 steps): 13 s on 4 vCPUs (AMD EPYC).", "Our DFT code, r²SCAN DFPT electron–phonon coupling with its ground state, Boltzmann resistivity and Eliashberg equations (6 atoms, 216 k-points, 8-point q-mesh, 4,096-point fine k- and q-mesh): 31 min on 16 vCPUs (AMD EPYC).", "Together these used 8.4 vCPU-hours."]}}